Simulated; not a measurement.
{"material": "amorphous Sn₇₁Ga₂₉ oxide", "family": "amorphous oxide semiconductors", "design": {"base": "Sn", "second": "Ga", "second_percent": 29, "third": null, "third_percent": 0, "fourth": null, "fourth_percent": 0}, "nominal_atomic_percent": {"Ga": 10.16, "O": 64.97, "Sn": 24.87}, "method": "The learned potential PET-MAD-S 1.6 cooled 6 melts of about 99 atoms (starting temperature 3200 to 3700 K) at 71 to 730 K/ps, with its pressure corrected to DFT's, to 45% of their starting temperature, and then to 300 K in a few ps. r²SCAN+rVV10 then relaxed each glass's atoms and volume at 0 K. Springs kept the hot anions from pairing. So fast a quench leaves more disorder than a real glass has, and the composition may really crystallise or unmix. VASP then calculated the cells in r²SCAN+rVV10 at one k-point, without spin. A cell counts as relaxed if no force is over 0.15 eV/Å. A learned potential proposes how the ions follow a strain or a field, and directions in which it slides are pinned. That can leave one cell's modulus a fifth too high. The moduli are Voigt's averages, an upper bound. Neighbours are counted within 1.32 times the cation's usual distance to its three nearest anions, and their means are over the cations. The mean bond length averages each kind of bond's median. The formation energy is from the elements' crystals and molecules, whose runs had their own cutoff and k-meshes, with no correction. The electrons' responses are plain r²SCAN's. ε∞ is from our DFT code, by perturbation theory on a 3×3×3 mesh, with the cells as VASP had relaxed them. The ions' part of κ is VASP's, with Born charges from a finite field at one k-point. The spectrum is VASP's, of independent electrons on a 3×3×3 mesh, with the empty bands raised by HSE06's shift. Tauc's line is fitted where α is 30,000 to 200,000 per cm, and no gap is given where it ends well below the cells' lowest transitions. The index is at 633 nm, from our DFT code's ε∞, with that spectrum's dispersion.", "check_against_measurements": {"summary": "Against measurements on dense films and bulk glasses of oxides and oxynitrides, this method's mean error, and its root-mean-square error in a change, were: density 1% low and 5% (45 cases); Young's modulus 18% low and 21% (29 cases); index 1% high and 3% (34 cases); dielectric constant κ 3% low and 37% (76 cases); Tauc gap 13% low and 23% (31 cases, and 1 with no value). Over amorphous materials of all sorts, they were 1% high and 2% for 50 bond lengths, and 1% high and 13% for 53 coordination numbers. No formation energy or thermal conductivity was compared. Those cases had ε∞ from VASP's finite field at one k-point, so the index and κ with our DFT code's ε∞ haven't been compared with measurements.", "properties": {"density": {"bar": "met", "least_change_taken_as_resolved": "12%"}, "Young's modulus": {"bar": "missed, with an error in a change of 21% (23% among films), against a bar of 11% and 64% for predicting no change", "least_change_taken_as_resolved": "26%"}, "refractive index": {"bar": "missed, with an error in a change of 4.1% among films, against a bar of 3.5% and 19% for predicting no change", "least_change_taken_as_resolved": "7%"}, "dielectric constant κ": {"bar": "missed, with an error in a change of 37% (45% among films), against a bar of 15% and 90% for predicting no change", "least_change_taken_as_resolved": "57%"}, "mean bond length": {"bar": "missed, with an error in a change of 2.7% among films, against a bar of 2% and 22% for predicting no change", "least_change_taken_as_resolved": "4%"}, "mean coordination number": {"bar": "missed, with an error in a change of 13% (15% among films), against a bar of 10% and 69% for predicting no change", "least_change_taken_as_resolved": "17%"}}}, "density_g_per_cm3": {"mean": 6.227, "standard_error": 0.045, "cells": 6}, "youngs_modulus_gpa": {"mean": 126.691, "standard_error": 4.725, "cells": 6}, "refractive_index": {"mean": 2.08, "standard_error": 0.009, "cells": 4}, "static_dielectric_constant": {"mean": 13.644, "standard_error": 0.579, "cells": 4}, "mean_coordination": {"mean": 5.562, "standard_error": 0.02, "cells": 6}, "mean_bond_length_angstrom": {"mean": 2.031, "standard_error": 0.002, "cells": 6}, "formation_energy_ev_per_atom": {"mean": -1.793, "standard_error": 0.01, "cells": 6}, "reuss_lower_bound_on_youngs_modulus_gpa": 118.717, "neighbours": {"Ga": {"O": {"number": 4.767, "median_distance_angstrom": 1.904}}, "O": {"Ga": {"number": 0.741, "median_distance_angstrom": 1.904}, "Sn": {"number": 2.256, "median_distance_angstrom": 2.072}}, "Sn": {"O": {"number": 5.885, "median_distance_angstrom": 2.072}}}, "notes_on_the_results": {"remarks": ["1 of the 6 melts showed Bragg peaks at first, and ended amorphous only when cooled again, faster.", "HSE06's highest filled and lowest empty levels at Γ, which may be a defect's, lie 2.37, 2.38, 2.28, 2.61 eV apart in the cells. It puts the six levels on each side of the gap 1.14 eV further apart, on average, than r²SCAN does.", "No Tauc gap is given, since the fitted line ends below the cells' lowest transitions.", "The cells' own indices are 2.086, 2.102, 2.063, 2.068, and those cells' mean density is 6.200 g/cm³."]}, "run_times": ["r²SCAN response to a field in our DFT code, 4 runs (97 to 100 atoms): 25 to 29 s each on one H100."]}